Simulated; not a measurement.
{"subject": "Diffusion of S in place of Cu, with one Cu vacancy, along the coincidence interface of Al-terminated θ-CuAl2(001) with Ta-terminated WC-type TaN(0001)", "series": ["Vacancies, alone or with a guest, diffusing along the coincidence interface of Al-terminated θ-CuAl2(001) with Ta-terminated WC-type TaN(0001), in which the moving element changes", "Diffusion of S in place of Cu, with one Cu vacancy, along interfaces of CuAl2 (θ phase), in which the liner or cap changes"], "method": "Plane-wave PAW r²SCAN, at a cutoff of 510 eV, with no spin–orbit coupling, zero-point energy, tunnelling or entropy. The periodic cell has 198 sites and one defect, 8.5 Å from its images. Its size is fixed, as are the atoms at its second interface, 13.0 Å away through the CuAl2 and 11.0 Å on the other side. The perfect crystal's cell has 96 sites, and meshes that are about as dense. A learned potential proposed the defect's forms and the hops between them, some of several atoms at once, from 4.5 Å into the CuAl2, where heights are negative, to 1.0 Å beyond the interface. The guest wasn't tried on the sites of the TaN or inside that, where it may lie lower. An optimiser of ours then relaxed on r²SCAN's forces the forms that might be lowest, and the forms and saddles of the lowest routes, aiming at 0.03 eV/Å, on 4 k-points and with a Gaussian smearing of 0.25 eV. Those runs had no spin. It passed by those of the host's hops that the potential, corrected by the case's DFT results, put about 0.3 eV or more under their route's top. For some lesser hop it found only a path that stays under the route's top, and no saddle. Hops in which atoms pass from site to site in a ring round the cell, or that take an antisite about half its width from the rest of the defect, were left out. Each relaxed hop was traced from end to end, in steps that move no atom by more than about 1 Å, so a short one may have no points but its ends and its top. No frequencies were calculated. Each energy is a single point on 22 k-points, with a search for lower electronic states, extrapolated from a smearing of 0.15 eV. There the program solves a few k-points and interpolates to the rest, and the search's trials take a coarser mesh. The other methods are such single points on r²SCAN's deciding structures, on 22 k-points, scaled to their own volume of CuAl2: PBEsol (480 eV, lengths × 1.0011) and RPBE (480 eV, lengths × 1.0199). Lengths, charges and moments are r²SCAN's. A route is a chain of hops that carries S on without end, at least partly along the named direction, and its migration barrier is its highest point over that defect's lowest form. A guest and its vacancy or extra atom travel together, within about half the cell's width, so routes on which they part are left out. Of the host's atoms only Cu was sent from site to site, so forms and routes with antisites weren't sought, though any that turned up count. They could raise or lower the barrier. Each migration barrier counts from the lowest state in its own cell, so where the interface binds the mover it can have a higher one than the crystal and still carry more.", "known_errors": "In random cases without a gap, a second search, twice as hard and on another potential, changed the easiest direction's value by 0.03 eV on average (2% of the mean value), and by over 0.1 eV in 4 of 32, and the other direction's by 0.02 eV on average (1% of the mean value), and by over 0.1 eV in 3 of 32. In tests, mostly of metals' grain boundaries, a new search in a cell of about twice the area changed the easiest direction's value by 0.15 eV on average (8% of the mean value), and by over 0.1 eV in 7 of 12, and the other direction's by 0.13 eV on average (6% of the mean value), and by over 0.1 eV in 3 of 11. One ordered boundary or interface at 0 K isn't a real one, which is more disordered and has many routes. ", "lab_check": "This sort missed its lab check, of activation energies along wires' interfaces. Differences between liners or caps were off by 0.39 eV, or 128% of their measured size. Real liners and caps are often amorphous, and ours are crystals.", "clean_interface": {"method": "r²SCAN", "surface_cells_of_wire_and_partner": [3, 15], "angle_between_their_shortest_lattice_vectors_deg": 15.0, "wire_strain_percent": 0, "partner_principal_strains_percent": [0.1, -3.7], "wire_thickness_A": 13.0, "partner_thickness_A": 11.0, "wire_atoms_in_a_full_layer": 18, "wire_atoms_added_at_the_interface": 3, "wires_outer_layers": [{"atoms": 15, "spacing_from_the_partners_first_layer_A": 2.29}], "pairs_across_the_interface": {"Al-N": {"shortest_A": 3.65}, "Al-Ta": {"shortest_A": 2.73, "within_3.49_A": {"pairs_per_nm2": 41.7, "mean_A": 2.83}}, "Cu-Ta": {"shortest_A": 4.0}}, "work_of_parting_one_layer_within_the_wire_J_m2": 2.36, "found_by": "learned potentials' searches over translations and the number of the wire's formula units, with the lowest forms relaxed in r²SCAN. The orientation and termination were chosen, and the interface was kept sharp.", "antisites": "Unlike atoms of the wire have changed places beside the clean interface, so some may lie on the other element's sites. Sites here are named by their atoms in the clean cell. So a guest or vacancy in such an atom's place is really on the other sublattice, and its binding includes that antisite's removal, while the other element in its place restores the crystal's order."}, "doubts": ["Some of these results are doubtful; see the notes after them."], "in_the_perfect_crystal": [{"defect": "S in place of Cu, with one Cu vacancy", "searched": {"PET-MAD": {"starts": 111, "forms": 53, "paths": 242}, "r²SCAN": {"forms": 5, "paths": 3, "further_tops_looked_at": 10}}, "forms": [{"form": "A", "S": {"neighbours_A": {"Al": [2.31, 2.43, 2.44, 2.64, 2.89], "Cu": [2.63]}, "next_atom_beyond_those_A": 3.27, "Voronoi_volume_A3": 17.0, "from_the_nearest_Cu_site_A": 2.37}, "antisites": ["Al on Cu, 2.4 Å from the empty site"], "atoms_between_sites": ["S"], "element_of_the_empty_site": "Cu", "emptiest_Cu_site_before_it_was_emptied": {"neighbours_A": {"Cu": [2.4, 2.4], "Al": [2.56, 2.56, 2.56, 2.56, 2.56, 2.56, 2.56, 2.56]}, "next_atom_beyond_those_A": 4.24, "Voronoi_volume_A3": 12.1}, "nearest_atom_to_that_site_now_A": 2.1, "S_to_that_A": 2.37, "host_atoms_well_off_their_sites": 1, "over_the_lowest_form_eV": {"r²SCAN": 0.0}}, {"form": "B", "S": {"neighbours_A": {"Al": [2.29, 2.41, 2.44, 2.52]}, "next_atom_beyond_those_A": 2.85, "Voronoi_volume_A3": 17.4, "from_the_nearest_Cu_site_A": 2.37}, "antisites": ["Al on Cu, 4.2 Å from the empty site"], "atoms_between_sites": ["S"], "element_of_the_empty_site": "Cu", "emptiest_Cu_site_before_it_was_emptied": {"neighbours_A": {"Cu": [2.4, 2.4], "Al": [2.56, 2.56, 2.56, 2.56, 2.56, 2.56, 2.56, 2.56]}, "next_atom_beyond_those_A": 4.24, "Voronoi_volume_A3": 12.1}, "nearest_atom_to_that_site_now_A": 0.21, "S_to_that_A": 2.71, "host_atoms_well_off_their_sites": 1, "over_the_lowest_form_eV": {"r²SCAN": 0.04}}, {"form": "C", "S": {"neighbours_A": {"Al": [2.4, 2.4, 2.4, 2.44], "Cu": [2.51]}, "next_atom_beyond_those_A": 2.91, "Voronoi_volume_A3": 16.3, "from_the_nearest_Cu_site_A": 2.53}, "antisites": ["Al on Cu, 2.4 Å from the empty site"], "atoms_between_sites": ["S"], "element_of_the_empty_site": "Cu", "emptiest_Cu_site_before_it_was_emptied": {"neighbours_A": {"Cu": [2.4, 2.4], "Al": [2.56, 2.56, 2.56, 2.56, 2.56, 2.56, 2.56, 2.56]}, "next_atom_beyond_those_A": 4.24, "Voronoi_volume_A3": 12.1}, "nearest_atom_to_that_site_now_A": 2.11, "S_to_that_A": 3.31, "host_atoms_well_off_their_sites": 1, "over_the_lowest_form_eV": {"r²SCAN": 0.4}}, {"form": "D", "S": {"neighbours_A": {"Al": [2.35, 2.38, 2.42, 2.76], "Cu": [2.51, 2.57]}, "next_atom_beyond_those_A": 3.22, "Voronoi_volume_A3": 16.3, "from_the_nearest_Cu_site_A": 2.51}, "antisites": ["Al on Cu, 4.8 Å from the empty site"], "atoms_between_sites": ["S"], "element_of_the_empty_site": "Cu", "emptiest_Cu_site_before_it_was_emptied": {"neighbours_A": {"Cu": [2.4, 2.4], "Al": [2.56, 2.56, 2.56, 2.56, 2.56, 2.56, 2.56, 2.56]}, "next_atom_beyond_those_A": 4.24, "Voronoi_volume_A3": 12.1}, "nearest_atom_to_that_site_now_A": 0.12, "S_to_that_A": 3.33, "host_atoms_well_off_their_sites": 1, "over_the_lowest_form_eV": {"r²SCAN": 0.73}}], "main_hops": [{"hop": 1, "between_forms": ["C", "A"], "atoms_that_move_A": [["S", 1.89]], "S_at_the_top": {"neighbours_A": {"Al": [2.37, 2.43], "Cu": [2.38]}, "next_atom_beyond_those_A": 2.74, "Voronoi_volume_A3": 16.3}, "top_over_its_two_ends_eV": {"r²SCAN": [0.13, 0.53]}, "top_over_the_lowest_form_eV": {"r²SCAN": 0.53}}, {"hop": 2, "between_forms": ["D", "one that isn't listed"], "atoms_that_move_A": [["Al", 2.01], ["S", 0.82]], "S_at_the_top": {"neighbours_A": {"Al": [2.29, 2.35, 2.36, 2.41], "Cu": [2.63]}, "next_atom_beyond_those_A": 2.97, "Voronoi_volume_A3": 14.8}, "top_over_the_lowest_form_eV": {"r²SCAN": 1.3}}, {"hop": 3, "between_forms": ["D", "A"], "atoms_that_move_A": [["Cu", 2.38]], "Cu_at_the_top": {"neighbours_A": {"Al": [2.35, 2.43, 2.45, 2.45]}, "next_atom_beyond_those_A": 2.87, "Voronoi_volume_A3": 15.7}, "top_over_its_two_ends_eV": {"r²SCAN": [0.58, 1.31]}, "top_over_the_lowest_form_eV": {"r²SCAN": 1.31}}], "lowest_route_in_any_direction": {"hops_in_a_repeat": 12, "repeat_A": 4.8, "highest_hop": 3, "migration_barrier_eV": {"r²SCAN": 1.31, "PBEsol": 1.19, "RPBE": 1.06}}}], "at_the_interface": [{"defect": "S in place of Cu, with one Cu vacancy", "searched": {"PET-MAD": {"starts": 467, "forms": 357, "paths": 641}, "r²SCAN": {"forms": 35, "paths": 19, "further_tops_looked_at": 29}}, "forms": [{"form": "A", "S": {"height_A": -3.1, "neighbours_A": {"Al": [2.36, 2.41, 2.48, 2.48, 2.57, 2.97], "Cu": [2.91]}, "next_atom_beyond_those_A": 3.38, "Voronoi_volume_A3": 16.3, "from_the_nearest_Cu_site_A": 2.01}, "emptiest_Cu_site_before_it_was_emptied": {"height_A": -4.56, "neighbours_A": {"Al": [2.43, 2.49, 2.5, 2.56, 2.69, 2.75], "Cu": [2.43, 2.5, 2.59, 2.95]}, "next_atom_beyond_those_A": 3.37, "Voronoi_volume_A3": 13.2}, "nearest_atom_to_that_site_now_A": 1.52, "S_to_that_A": 3.66, "host_atoms_well_off_their_sites": 1, "over_the_lowest_form_eV": {"r²SCAN": 0.0}}, {"form": "B", "S": {"height_A": -2.27, "neighbours_A": {"Al": [2.26, 2.3, 2.32, 2.37]}, "next_atom_beyond_those_A": 3.05, "Voronoi_volume_A3": 16.2, "from_the_nearest_Cu_site_A": 3.05}, "emptiest_Cu_site_before_it_was_emptied": {"height_A": -2.9, "neighbours_A": {"Al": [2.38, 2.41, 2.44, 2.46, 2.46, 2.53, 2.53], "Cu": [2.44]}, "next_atom_beyond_those_A": 3.59, "Voronoi_volume_A3": 12.9}, "nearest_atom_to_that_site_now_A": 2.13, "S_to_that_A": 3.05, "over_the_lowest_form_eV": {"r²SCAN": 1.07}}, {"form": "C", "S": {"height_A": -2.21, "neighbours_A": {"Al": [2.25, 2.3, 2.34, 2.44], "Cu": [2.38]}, "next_atom_beyond_those_A": 3.3, "Voronoi_volume_A3": 15.3, "from_the_nearest_Cu_site_A": 1.85}, "emptiest_Cu_site_before_it_was_emptied": {"height_A": -2.9, "neighbours_A": {"Al": [2.38, 2.41, 2.44, 2.46, 2.46, 2.53, 2.53], "Cu": [2.44]}, "next_atom_beyond_those_A": 3.59, "Voronoi_volume_A3": 12.9}, "nearest_atom_to_that_site_now_A": 2.3, "S_to_that_A": 3.04, "over_the_lowest_form_eV": {"r²SCAN": 1.46}}], "main_hops": [{"hop": 1, "between_forms": ["one that isn't listed", "one that isn't listed"], "atoms_that_move_A": [["Cu", 4.49], ["Al", 1.92]], "Cu_at_the_top": {"height_A": -3.09, "neighbours_A": {"Al": [2.26, 2.33, 2.36, 2.51, 2.54, 2.76, 2.85]}, "next_atom_beyond_those_A": 3.27, "Voronoi_volume_A3": 14.5}, "top": "A saddle that converged only to 0.25 eV/Å.", "top_over_the_lowest_form_eV": {"r²SCAN": 1.78}}, {"hop": 2, "between_forms": ["one that isn't listed", "one that isn't listed"], "atoms_that_move_A": [["Cu", 3.0], ["Al", 2.28]], "Cu_at_the_top": {"height_A": -3.15, "neighbours_A": {"Cu": [2.33, 2.5], "S": [2.35], "Al": [2.37, 2.41, 2.8, 2.85, 2.92, 2.95]}, "next_atom_beyond_those_A": 3.48, "Voronoi_volume_A3": 14.5}, "top_over_the_lowest_form_eV": {"r²SCAN": 1.79}}, {"hop": 3, "between_forms": ["one that isn't listed", "one that isn't listed"], "atoms_that_move_A": [["S", 2.12], ["Al", 1.09], ["Al", 1.0], ["Cu", 0.99], ["Al", 0.96], ["Al", 0.86]], "S_at_the_top": {"height_A": -2.52, "neighbours_A": {"Al": [2.24, 2.29, 2.31], "Cu": [2.36]}, "next_atom_beyond_those_A": 2.76, "Voronoi_volume_A3": 14.6}, "top_over_the_lowest_form_eV": {"r²SCAN": 1.81}}, {"hop": 4, "between_forms": ["C", "B"], "atoms_that_move_A": [["S", 2.51], ["Al", 0.82]], "S_at_the_top": {"height_A": -2.63, "neighbours_A": {"Al": [2.25, 2.26, 2.27], "Cu": [2.35]}, "next_atom_beyond_those_A": 2.91, "Voronoi_volume_A3": 15.6}, "top_over_its_two_ends_eV": {"r²SCAN": [0.43, 0.82]}, "top_over_the_lowest_form_eV": {"r²SCAN": 1.88}}], "lowest_route_along_[010]": {"highest_hop": 4, "migration_barrier_eV": {"r²SCAN": 1.88, "PBEsol": 1.81, "RPBE": 1.62}}, "lowest_route_along_[-100]": {"highest_hop": 4, "migration_barrier_eV": {"r²SCAN": 1.88, "PBEsol": 1.81, "RPBE": 1.62}}}], "result": {"in the perfect crystal": {"migration_barrier_eV": {"r²SCAN": 1.31, "PBEsol": 1.19, "RPBE": 1.06}}, "along [010]": {"migration_barrier_eV": {"r²SCAN": 1.88, "PBEsol": 1.81, "RPBE": 1.62}}, "along [-100]": {"migration_barrier_eV": {"r²SCAN": 1.88, "PBEsol": 1.81, "RPBE": 1.62}}, "segregation_energy_eV_negative_if_bound": {"r²SCAN": -1.64, "PBEsol": -1.65, "RPBE": -1.45}, "easiest_top_over_the_lowest_state_in_the_perfect_crystal_eV": {"r²SCAN": 0.24, "PBEsol": 0.15, "RPBE": 0.17}, "easiest_direction_less_the_perfect_crystal_eV": {"r²SCAN": 0.57, "PBEsol": 0.61, "RPBE": 0.56}, "agreement": "The methods agree on the sign. In r²SCAN, PBEsol and RPBE the migration barrier is higher along the interface. They span 0.05 eV, or 8% of the largest.", "with_the_segregation_energy_counted": {"about": "That difference plus the segregation energy is the change in the activation energy of the flux that this defect carries, while it's dilute and in equilibrium with the perfect crystal. A strongly bound one soon fills its sites, and then gains less. Another defect may carry more.", "easiest_direction_less_the_perfect_crystal_eV": {"r²SCAN": -1.07, "PBEsol": -1.04, "RPBE": -0.89}, "agreement": "The methods agree on the sign. In r²SCAN, PBEsol and RPBE that flux has a lower activation energy along the interface. They span 0.18 eV, or 17% of the largest."}, "log10_rates": {"about": "The common logarithm of (kT/h) exp(−E/kT), per second, with that migration barrier as E. The prefactor is assumed, and entropies and correlation are left out, so it may be off by a few powers of ten. It's for a defect that is already there.", "at_100_C": {"easiest direction": {"r²SCAN": -12.5, "PBEsol": -11.6, "RPBE": -9.0, "spread": 3.5}, "perfect crystal": {"r²SCAN": -4.8, "PBEsol": -3.2, "RPBE": -1.4, "spread": 3.4}}, "at_400_C": {"easiest direction": {"r²SCAN": -0.9, "PBEsol": -0.4, "RPBE": 1.0, "spread": 1.9}, "perfect crystal": {"r²SCAN": 3.3, "PBEsol": 4.2, "RPBE": 5.2, "spread": 1.9}}}}, "structures": {"of": "S in place of Cu, with one Cu vacancy, at the interface, relaxed in r²SCAN", "cell_A": [[6.0007, 6.0007, 0.0], [-12.0015, 6.0007, 0.0], [-0.9272, -0.064, 23.9931]], "interface_at_z_A": 12.0, "symbols": "Al Al Al Al Al Al Al Al Al Al Al Al N N N N N N N N N N N N N N N Ta Ta Ta Ta Ta Ta Ta Ta Ta Ta Ta Ta Ta Ta Ta Cu Cu Cu Cu Cu Cu Al Al Al Al Al Al Al Al Al Al Al Al Al Al Al Al Al Al Al Al Al Al Al Al Al Al Al Al Al Al Al Al Al Al Al Al Al Al Al Al Al Al Al Al Al Al Al Al Ta Ta Ta Ta Ta Ta Ta Ta Ta Ta Ta Ta Ta Ta Ta N N N N N N N N N N N N N N N Ta Ta Ta Ta Ta Ta Ta Ta Ta Ta Ta Ta Ta Ta Ta N N N N N N N N N N N N N N N Ta Ta Ta Ta Ta Ta Ta Ta Ta Ta Ta Ta Ta Ta Ta Al Al Cu Cu Cu Cu Cu Cu Cu Cu Cu Cu Cu Cu Cu Cu Cu Cu Cu Cu Cu Cu Cu Cu Cu S", "lowest_form_A": [[-3.83, 6.52, 0.21], [-0.23, 8.9, 1.35], [-1.0, 6.49, 0.24], [-4.47, 9.22, 0.33], [-8.41, 5.08, 0.23], [-7.11, 9.76, 0.19], [-6.54, 7.14, 0.32], [2.37, 4.18, 0.43], [1.74, 6.92, 0.22], [0.64, 2.03, 0.43], [4.48, 6.3, 0.42], [-3.81, 3.68, 0.26], [0.07, 7.65, 20.4], [0.88, 4.84, 20.41], [-2.72, 8.46, 20.39], [-1.93, 5.66, 20.37], [-1.14, 2.86, 20.42], [-5.54, 9.25, 20.35], [-4.74, 6.47, 20.36], [-3.93, 3.65, 20.37], [2.88, 6.84, 20.41], [-8.33, 10.06, 20.38], [-7.52, 7.26, 20.35], [-6.74, 4.45, 20.39], [-10.32, 8.06, 20.36], [-9.53, 5.26, 20.32], [-12.33, 6.05, 20.37], [-4.31, 2.05, 21.84], [2.48, 5.23, 21.94], [-1.12, 8.83, 21.93], [-0.34, 6.02, 21.84], [0.49, 3.23, 21.89], [-3.97, 9.68, 21.79], [-3.15, 6.85, 21.8], [-2.37, 4.08, 21.85], [-1.52, 1.22, 21.89], [-6.73, 10.42, 21.82], [-5.95, 7.66, 21.87], [-5.14, 4.86, 21.81], [-8.71, 8.44, 21.81], [-7.97, 5.68, 21.79], [-10.72, 6.43, 21.77], [-6.84, 4.75, 23.86], [-3.06, 8.53, 23.86], [-11.8, 5.64, 23.96], [-9.94, 7.49, 23.96], [0.02, 4.35, 0.05], [-1.68, 2.67, 0.04], [-7.72, 4.4, 3.27], [-3.29, 6.05, 3.29], [-4.59, 3.24, 3.33], [-6.48, 7.3, 3.27], [-7.64, 10.39, 3.34], [-9.66, 6.38, 2.56], [-4.52, 9.25, 3.35], [-0.56, 1.23, 2.98], [-1.37, 4.05, 2.44], [2.51, 6.22, 3.38], [1.47, 3.27, 3.04], [-0.52, 7.29, 3.42], [-4.61, 7.34, 5.52], [-6.56, 3.25, 5.6], [-1.53, 6.2, 5.74], [-3.5, 10.23, 5.8], [-10.58, 7.34, 5.57], [-6.52, 9.35, 5.52], [-7.67, 6.14, 5.57], [2.55, 4.33, 5.55], [1.4, 7.34, 5.59], [-0.46, 3.29, 5.6], [4.54, 6.36, 5.5], [-3.47, 4.36, 5.48], [-7.51, 4.11, 8.13], [-0.38, 0.06, 10.91], [-4.88, 2.99, 7.79], [-6.99, 6.77, 8.16], [-6.51, 9.44, 8.21], [-9.75, 6.36, 8.16], [-4.45, 7.39, 8.35], [-0.5, 1.56, 7.89], [-2.97, 5.09, 7.99], [2.34, 6.48, 8.16], [1.57, 3.34, 8.04], [-0.75, 6.87, 8.33], [-7.45, 7.19, 10.9], [-6.81, 4.44, 10.87], [-2.75, 8.46, 10.78], [-5.5, 9.25, 10.84], [1.62, 2.01, 10.78], [-8.32, 10.06, 10.83], [-9.54, 5.24, 10.82], [0.89, 4.84, 10.74], [0.02, 7.65, 10.84], [-1.11, 2.86, 10.84], [2.79, 6.98, 10.83], [-1.83, 5.62, 10.75], [-4.35, 2.05, 13.12], [2.48, 5.25, 13.08], [-1.13, 8.84, 13.12], [-0.32, 6.04, 13.12], [0.48, 3.24, 13.1], [-3.92, 9.63, 13.14], [-3.1, 6.84, 13.11], [-2.33, 4.05, 13.11], [-1.54, 1.25, 13.11], [-6.73, 10.44, 13.1], [-5.92, 7.65, 13.12], [-5.13, 4.85, 13.15], [-8.74, 8.43, 13.14], [-7.93, 5.64, 13.1], [-10.72, 6.43, 13.11], [0.06, 7.65, 14.59], [0.87, 4.85, 14.57], [-2.73, 8.45, 14.59], [-1.93, 5.65, 14.59], [-1.14, 2.86, 14.58], [-5.54, 9.25, 14.59], [-4.72, 6.46, 14.59], [-3.94, 3.65, 14.59], [2.86, 6.86, 14.58], [-8.34, 10.05, 14.58], [-7.53, 7.25, 14.58], [-6.74, 4.45, 14.59], [-10.34, 8.05, 14.58], [-9.54, 5.25, 14.58], [-12.34, 6.05, 14.58], [-4.33, 2.05, 16.03], [2.47, 5.25, 16.02], [-1.13, 8.85, 16.03], [-0.33, 6.05, 16.03], [0.47, 3.25, 16.02], [-3.93, 9.65, 16.02], [-3.13, 6.85, 16.03], [-2.33, 4.05, 16.03], [-1.53, 1.25, 16.03], [-6.74, 10.45, 16.02], [-5.93, 7.65, 16.02], [-5.13, 4.85, 16.03], [-8.73, 8.45, 16.02], [-7.93, 5.65, 16.02], [-10.74, 6.45, 16.02], [0.07, 7.65, 17.49], [0.87, 4.85, 17.49], [-2.73, 8.45, 17.48], [-1.93, 5.65, 17.48], [-1.13, 2.85, 17.49], [-5.54, 9.25, 17.47], [-4.73, 6.45, 17.48], [-3.93, 3.65, 17.49], [2.87, 6.85, 17.49], [-8.34, 10.06, 17.48], [-7.53, 7.25, 17.47], [-6.73, 4.45, 17.48], [-10.34, 8.06, 17.47], [-9.53, 5.25, 17.47], [-12.34, 6.06, 17.47], [-4.33, 2.05, 18.95], [2.47, 5.25, 18.95], [-1.13, 8.85, 18.95], [-0.32, 6.05, 18.94], [0.47, 3.25, 18.95], [-3.93, 9.65, 18.92], [-3.13, 6.85, 18.93], [-2.33, 4.05, 18.94], [-1.53, 1.25, 18.95], [-6.73, 10.45, 18.92], [-5.93, 7.65, 18.92], [-5.13, 4.85, 18.93], [-8.73, 8.45, 18.92], [-7.93, 5.65, 18.92], [-10.73, 6.45, 18.91], [-4.7, 6.52, 10.91], [-3.97, 3.68, 10.85], [-2.62, 8.13, 2.11], [-5.37, 5.36, 2.04], [-8.25, 8.49, 1.97], [-5.76, 10.9, 1.96], [-2.86, 2.04, 1.95], [0.62, 5.53, 2.01], [-5.56, 5.28, 4.4], [-2.54, 8.23, 4.51], [-5.43, 11.36, 4.3], [-8.57, 8.21, 4.33], [0.45, 5.24, 4.41], [-2.46, 2.38, 4.28], [-2.56, 8.17, 7.01], [-5.51, 5.31, 6.76], [-8.49, 8.29, 6.74], [-5.5, 11.31, 6.79], [-2.55, 2.35, 6.68], [0.61, 5.3, 6.88], [-5.28, 5.05, 9.11], [-8.58, 8.3, 9.16], [-0.71, 4.14, 8.66], [-2.7, 2.68, 8.99], [-3.99, 9.85, 8.69], [-7.49, 11.53, 8.9]], "top_of_the_easiest_route_A": [[-3.83, 6.52, 0.21], [-0.23, 8.9, 1.35], [-1.0, 6.49, 0.24], [-4.47, 9.22, 0.33], [-8.41, 5.08, 0.23], [-7.11, 9.76, 0.19], [-6.54, 7.14, 0.32], [2.37, 4.18, 0.43], [1.74, 6.92, 0.22], [0.64, 2.03, 0.43], [4.48, 6.3, 0.42], [-3.81, 3.68, 0.26], [0.07, 7.65, 20.4], [0.88, 4.84, 20.41], [-2.72, 8.46, 20.39], [-1.93, 5.66, 20.37], [-1.14, 2.86, 20.42], [-5.54, 9.25, 20.35], [-4.74, 6.47, 20.36], [-3.93, 3.65, 20.37], [2.88, 6.84, 20.41], [-8.33, 10.06, 20.38], [-7.52, 7.26, 20.35], [-6.74, 4.45, 20.39], [-10.32, 8.06, 20.36], [-9.53, 5.26, 20.32], [-12.33, 6.05, 20.37], [-4.31, 2.05, 21.84], [2.48, 5.23, 21.94], [-1.12, 8.83, 21.93], [-0.34, 6.02, 21.84], [0.49, 3.23, 21.89], [-3.97, 9.68, 21.79], [-3.15, 6.85, 21.8], [-2.37, 4.08, 21.85], [-1.52, 1.22, 21.89], [-6.73, 10.42, 21.82], [-5.95, 7.66, 21.87], [-5.14, 4.86, 21.81], [-8.71, 8.44, 21.81], [-7.97, 5.68, 21.79], [-10.72, 6.43, 21.77], [-6.84, 4.75, 23.86], [-3.06, 8.53, 23.86], [-11.8, 5.64, 23.96], [-9.94, 7.49, 23.96], [0.02, 4.35, 0.05], [-1.68, 2.67, 0.04], [-7.68, 4.4, 3.26], [-3.26, 6.05, 3.34], [-4.56, 3.2, 3.33], [-6.4, 7.27, 3.27], [-7.67, 10.36, 3.29], [-9.65, 6.34, 2.5], [-4.47, 9.21, 3.32], [-0.54, 1.16, 3.0], [-1.29, 3.98, 2.46], [2.51, 6.18, 3.35], [1.53, 3.23, 3.04], [-0.5, 7.29, 3.42], [-4.57, 7.36, 5.6], [-6.47, 3.23, 5.58], [-1.58, 6.17, 5.7], [-3.55, 10.2, 5.86], [-10.45, 7.11, 5.25], [-6.53, 9.26, 5.43], [-7.59, 6.09, 5.65], [2.59, 4.3, 5.57], [1.42, 7.26, 5.58], [-0.43, 3.15, 5.38], [4.51, 6.22, 5.57], [-3.44, 4.29, 5.46], [-7.38, 4.33, 8.02], [-0.36, 0.07, 10.84], [-5.08, 2.69, 7.94], [-6.77, 7.04, 8.27], [-7.52, 10.15, 8.1], [-9.44, 6.27, 8.13], [-3.98, 7.14, 8.49], [-0.83, 0.89, 8.28], [-3.01, 4.63, 8.06], [2.45, 6.16, 7.96], [1.3, 2.67, 7.27], [-0.93, 6.54, 8.37], [-7.6, 7.24, 10.8], [-6.85, 4.44, 10.84], [-2.76, 8.43, 10.82], [-5.55, 9.23, 10.66], [1.73, 1.89, 10.91], [-8.31, 10.04, 10.8], [-9.55, 5.26, 10.81], [0.83, 5.02, 10.97], [-0.0, 7.66, 10.81], [-1.25, 2.83, 10.85], [2.82, 6.85, 10.86], [-1.97, 5.67, 10.84], [-4.36, 2.04, 13.13], [2.48, 5.24, 13.12], [-1.14, 8.84, 13.11], [-0.35, 6.05, 13.16], [0.45, 3.24, 13.13], [-3.94, 9.64, 13.13], [-3.13, 6.84, 13.13], [-2.35, 4.05, 13.12], [-1.54, 1.25, 13.14], [-6.72, 10.44, 13.1], [-5.94, 7.66, 13.09], [-5.14, 4.84, 13.14], [-8.73, 8.46, 13.11], [-7.94, 5.65, 13.09], [-10.74, 6.43, 13.13], [0.05, 7.66, 14.6], [0.86, 4.86, 14.6], [-2.74, 8.46, 14.59], [-1.94, 5.66, 14.61], [-1.16, 2.86, 14.6], [-5.55, 9.26, 14.58], [-4.75, 6.46, 14.58], [-3.94, 3.65, 14.59], [2.85, 6.86, 14.6], [-8.34, 10.06, 14.58], [-7.54, 7.26, 14.57], [-6.75, 4.45, 14.58], [-10.34, 8.06, 14.58], [-9.54, 5.25, 14.58], [-12.35, 6.05, 14.59], [-4.34, 2.05, 16.04], [2.46, 5.25, 16.04], [-1.14, 8.85, 16.03], [-0.34, 6.05, 16.05], [0.46, 3.25, 16.03], [-3.94, 9.65, 16.02], [-3.14, 6.85, 16.03], [-2.34, 4.05, 16.04], [-1.54, 1.25, 16.04], [-6.74, 10.45, 16.02], [-5.94, 7.65, 16.01], [-5.14, 4.85, 16.03], [-8.74, 8.45, 16.02], [-7.94, 5.65, 16.01], [-10.74, 6.45, 16.02], [0.06, 7.65, 17.5], [0.86, 4.85, 17.5], [-2.73, 8.45, 17.48], [-1.94, 5.65, 17.49], [-1.14, 2.85, 17.5], [-5.54, 9.25, 17.47], [-4.74, 6.45, 17.48], [-3.94, 3.65, 17.49], [2.86, 6.85, 17.5], [-8.34, 10.06, 17.48], [-7.54, 7.26, 17.47], [-6.74, 4.45, 17.48], [-10.34, 8.06, 17.48], [-9.54, 5.25, 17.46], [-12.34, 6.06, 17.48], [-4.33, 2.05, 18.95], [2.47, 5.25, 18.96], [-1.13, 8.85, 18.95], [-0.33, 6.05, 18.95], [0.47, 3.25, 18.95], [-3.93, 9.65, 18.92], [-3.13, 6.85, 18.93], [-2.33, 4.05, 18.94], [-1.53, 1.25, 18.96], [-6.73, 10.45, 18.92], [-5.93, 7.65, 18.92], [-5.13, 4.85, 18.93], [-8.73, 8.45, 18.92], [-7.93, 5.65, 18.91], [-10.73, 6.45, 18.91], [-4.78, 6.5, 10.93], [-3.94, 3.6, 10.83], [-2.58, 8.08, 2.11], [-5.29, 5.32, 2.05], [-8.18, 8.44, 1.94], [-5.75, 10.86, 1.94], [-2.82, 2.02, 1.96], [0.63, 5.54, 1.98], [-5.53, 5.27, 4.43], [-2.51, 8.25, 4.53], [-5.5, 11.23, 4.3], [-8.5, 8.14, 4.27], [0.43, 5.19, 4.33], [-2.48, 2.26, 4.32], [-2.39, 8.23, 7.02], [-5.36, 5.25, 6.8], [-8.43, 8.19, 6.72], [-5.52, 11.31, 6.87], [-2.47, 2.3, 6.7], [0.49, 5.17, 6.76], [-5.23, 4.97, 9.15], [-3.61, 9.78, 8.83], [-0.84, 3.56, 8.22], [-2.83, 2.31, 9.0], [-5.4, 8.91, 7.51], [-4.78, 15.47, 9.37]]}, "notes_on_the_results": {"doubts": ["For S in place of Cu, with one Cu vacancy, at the interface: in this narrow cell it can travel through its periodic image, by a closed row of displaced atoms or by leaving a part of itself behind, which is no lone defect's route. Such forms, and the hops whose proposed paths do so, were set aside. ", "For S in place of Cu, with one Cu vacancy, at the interface: its route along [010] passes a form with an atom on another element's site, and such routes weren't sought systematically.", "For S in place of Cu, with one Cu vacancy, at the interface: its route along [-100] passes a form with an atom on another element's site, and such routes weren't sought systematically.", "For S in place of Cu, with one Cu vacancy, in the perfect crystal: its lowest form has an atom on another element's site, and might come apart. Such forms weren't sought systematically, so other cells may have one that was missed. In r²SCAN, at the relaxations' settings, it lies 1.17 eV under the lowest relaxed form with none, from which its barriers would be that much lower.", "For S in place of Cu, with one Cu vacancy, in the perfect crystal: its route in any direction passes a form with an atom on another element's site, and such routes weren't sought systematically.", "At the interface a lone Cu vacancy's lowest route passes through antisites in r²SCAN. Those weren't sought systematically beside the guest, so the guest's barrier may be too high, and its values don't compare with that vacancy's."]}, "run_times": ["search for forms and paths on the learned potential PET-MAD, 2 runs (197 atoms): 4,434 to 14,425 s each on 16 vCPUs (AMD EPYC).", "r²SCAN relaxations of forms, paths and saddles in the DFT code, 26 runs (197 atoms): 25 to 494 s each on one H100.", "force constants on the learned potential PET-MAD, from which DFT's optimiser starts, 17 runs (197 atoms): 57 to 415 s each on 8 vCPUs (AMD EPYC, Intel Xeon).", "search for forms and paths on the learned potential PET-MAD, 21 runs (95 to 197 atoms): 2 to 2,787 s each on 8 vCPUs (AMD EPYC, Intel Xeon).", "r²SCAN single point, with a search for lower electronic states, in the DFT code, 8 runs (197 to 198 atoms): 61 to 90 s each on one H100.", "PBEsol stresses of the perfect crystal, for its lattice, in the DFT code (6 atoms): 51 s on 16 vCPUs (AMD EPYC).", "PBEsol single point, with a search for lower electronic states, in the DFT code, 2 runs (197 atoms): 32 to 35 s each on one H100.", "RPBE stresses of the perfect crystal, for its lattice, in the DFT code (6 atoms): 49 s on 16 vCPUs (AMD EPYC).", "RPBE single point, with a search for lower electronic states, in the DFT code, 2 runs (197 atoms): 32 to 36 s each on one H100.", "PBEsol single point, with a search for lower electronic states, in the DFT code (198 atoms): 676 s on 16 vCPUs (AMD EPYC).", "RPBE single point, with a search for lower electronic states, in the DFT code (198 atoms): 931 s on 16 vCPUs (AMD EPYC).", "r²SCAN relaxations of forms, paths and saddles in the DFT code, 8 runs (95 atoms): 171 to 558 s each on 8 vCPUs (AMD EPYC 9755).", "r²SCAN single point, with a search for lower electronic states, in the DFT code, 8 runs (95 to 96 atoms): 387 to 665 s each on 8 vCPUs (AMD EPYC, AMD EPYC 9755).", "PBEsol single point, with a search for lower electronic states, in the DFT code, 5 runs (95 to 96 atoms): 213 to 274 s each on 8 vCPUs (AMD EPYC, AMD EPYC 9755).", "RPBE single point, with a search for lower electronic states, in the DFT code, 5 runs (95 to 96 atoms): 198 to 230 s each on 8 vCPUs (AMD EPYC, AMD EPYC 9755)."]}